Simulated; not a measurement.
{"formula": "K2Ag2GeBr6", "space_group": "C2/m", "property": "orbital make-up of the electronic states", "method": {"name": "r²SCAN+rVV10, with Löwdin's projections of the states", "program": "our DFT code", "known_error": "In our tests on 61 crystals, our DFT code and VASP agreed within 0.05 eV on a centre and 1 point on a share nine times in ten, but another choice of orbitals often changes a share by 10 to 60% of itself, and typically moves a centre by 0.1 eV, or by 0.3 for an early metal's d and 0.7 for a metal's p."}, "notes": ["Our DFT code projects the states on free atoms' orbitals, made orthogonal by Löwdin's method, and our own script averages over energy, so counts and shares are approximate.", "A shell's centre is the mean energy of the middle 80% of its filled states, over all its element's atoms, and its marks are the means around their 10% and 90% points. Its count includes its share of the bonds, so a formally empty shell has one too.", "Energies are from the valence-band top, and states are counted down to −12 eV, or −17 for K 3p, Ge 4s, Ge 4p and Br 4p. A shell may have gaps between its marks, so its centre is a mean and needn't be a level. Weight in a distant band can pull a mark far out, and the centre too.", "The shares of the highest filled and the lowest empty state are means over any states that are degenerate with them. Those within 0.3 eV can differ, since a flatter band nearby can outweigh that state.", "These states are calculated without spin–orbit coupling, which would split Br 4p.", "The remaining notes are on the crystal's structure and ground state.", "r²SCAN+rVV10 puts Cu's and Ag's filled d levels too high, so such a compound's gap is typically 1 to 2 eV too narrow, and can close."], "caution": "Some of these results are doubtful; see the notes after them.", "structure": {"cell": {"a": 14.28, "b": 7.595, "c": 7.309, "beta": 120.18}, "sites": [["K", "4i", 0.2471, 0, 0.6849], ["Ag", "4i", 0.4218, 0, 0.2864], ["Ge", "2a", 0, 0, 0], ["Br", "4i", 0.214, 0, 0.0903], ["Br", "8j", 0.0629, 0.2523, 0.3178]], "relaxed_in": "r²SCAN+rVV10", "starting_structure": "a calculated one from the Alexandria database"}, "values": {"filled_shells": {"K 3p": {"electrons_per_atom": 6.0, "centre_eV": -13.13, "lower_mark_eV": -13.2, "upper_mark_eV": -13.1}, "Ag 4d": {"electrons_per_atom": 9.9, "centre_eV": -2.96, "lower_mark_eV": -4.1, "upper_mark_eV": -1.4}, "Ge 4s": {"electrons_per_atom": 1.9, "centre_eV": -6.4, "lower_mark_eV": -9.1, "upper_mark_eV": -0.4}, "Ge 4p": {"electrons_per_atom": 1.6, "centre_eV": null, "lower_mark_eV": null, "upper_mark_eV": -2.1}, "Br 4p": {"electrons_per_atom": 5.5, "centre_eV": -2.37, "lower_mark_eV": -4.2, "upper_mark_eV": -1.0}}, "shares_within_0.3_eV_of_the_valence_band_top_percent": {"Br 4p": 66, "Ge 4s": 18, "Ag 4d": 12, "the rest": 4}, "shares_within_0.3_eV_of_the_conduction_band_bottom_percent": {"Ge 4p": 35, "Br 4p": 12, "Ag 4d": 2, "the rest": 50}, "shares_of_the_highest_filled_state_percent": {"Br 4p": 66, "Ge 4s": 18, "Ag 4d": 13, "the rest": 3}, "shares_of_the_lowest_empty_state_percent": {"Ge 4p": 36, "Br 4p": 10, "Ag 4d": 2, "the rest": 52}}, "ground_state": {"method": "r²SCAN+rVV10", "program": "our DFT code", "energy_above_hull_meV_per_atom": 82, "magnetic_order": "none"}, "notes_on_the_results": {"notes": ["Part of Ge 4p lies far down, among the s bands, which pull its lower mark down to −14.5 eV, and can pull its centre too, which comes out at −4.69 eV, so neither is given as a value.", "The highest energy at which K 3p holds most of the states is −13.06 eV, and the next band begins 5.10 eV above that.", "The rest of the states lies in shells that aren't named, such as most elements' outer s, or in no orbital, as between the atoms. At the conduction-band bottom it is so large that the named shells are a poor description. Most metals' empty p shells aren't projected on, so their neighbours' counts and shares take in part of that weight."]}, "run_times": {"this_property": ["Our DFT code, r²SCAN+rVV10 single point with density of states (11 atoms, 4×4×4 k-mesh, 9×9×9 k-mesh for the density of states): 37 s on 16 vCPUs (Intel Xeon)."]}}